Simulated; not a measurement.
{"material": "amorphous ZrSiO₄", "defect": "Ge in place of Si", "method": "These results are calculated by density functional theory, in the hybrid HSE06 unless a key names another functional. The film is modelled by 6 periodic cells, with no surface, which were chosen from 8 for a low energy, a wide gap and few dangling bonds. First the learned potential PET-MAD-S 1.6 quenched them from the melt at about 70 K/ps, with springs to keep hot anions from pairing. r²SCAN then aged each by keeping whichever of over 100 local disturbances lowered it, and r²SCAN+rVV10 relaxed it to zero stress. Plain r²SCAN then relaxed its atoms once more. Each site is a random Si atom of a cell. The film only relaxes about the defect, and isn't melted or annealed with it, so an impurity that was there during growth may be bonded otherwise. Our plane-wave PAW DFT code relaxed each charge at fixed volume and spin, first in r²SCAN (500 eV) from distorted starts and from the neighbouring charges' structures, and then in HSE06 (450 eV) from the best of those, at Γ. Spin–orbit coupling and zero-point motion are left out. Charged cells have Kumagai and Oba's correction, and vertical levels that of Gake et al., both in our own code, with the film's dielectric constants from perturbation theory in r²SCAN, at Γ in one to three of its cells.", "known_error": "In our tests, mostly on vacancies, H and main-group guests in oxides and nitrides, a site's thermodynamic level in HSE06 moved by 0.05 eV in VASP at the same structures (root mean square), by 0.2 in a cell four times as large, and by 0.2 with 60% more starts, which moved a mean of six sites by 0.1. Most hardly moved, and a few by 1 eV or more. Those starts moved HSE06's vertical levels by 0.4 eV, and formation energies in both HSE06 and r²SCAN by 0.2, apart from two sites in Si₃N₄. Where we compared them, HSE06's gaps of such cells lay from about 1.5 eV under measured ones (SiO₂ and AlN) to about 1 over (Nb₂O₅), so whether a level near an edge is in a real film's gap isn't settled.", "check_against_measurements": "In HSE06, eleven vertical levels in amorphous oxides were 0.9 eV from measured absorption, photoemission and detrapping energies (root mean square), which misses our bar of 0.6, though an absorption also has the attraction that these leave out. The error in a change was 1.2 eV, against 2.1 for predicting none. HSE06's thermodynamic levels in two silicate glasses failed against redox potentials in melts: under 80% of pairs were in order, and changes were worse than predicting none. A melt compensates each charge and these cells don't, and the errors follow the defect's charge, by about 1 eV for each unit.", "definitions": "A level is the Fermi level at which two relaxed charges are equal in energy, whatever barrier lies between them. A vertical level keeps the atoms of its first charge, and has no attraction between electron and hole. Each method's edges are its own highest filled and lowest empty levels of the same cell with nothing added. They can be tail states, and they and the film's own traps can lie on the miscoordinated atoms that a fast quench leaves. U is the level at which a charge gains an electron less that at which it loses one. It is given only at sites where every carrier is on or beside the defect, and the spin on the Ge changes in both steps with no bond between anions made or broken, so its mean needn't be the difference of the mean levels. A carrier counts as spread if under about half of it lies in a sphere of 15 atoms' volume. So small a cell can't hold a shallow, hydrogen-like state. A state with no unpaired electron is spin-restricted. Each method has its own state of each charge, which is the lowest that it found, except that one with a spread carrier has to be 0.7 eV lower to count, and one with a carrier trapped elsewhere 0.5 eV. Charges that weren't tried can be lower, as the film itself can trap further carriers. A bond is any contact within 0.45 Å of the covalent radii's sum that no third atom bridges at over 80°. Formation energies have the Fermi level at the method's own valence edge, and exchange atoms with Ge and Si. They leave out what the glass itself gained, where undoing the defect shows a gain. If the Ge held all the change, its formal valence would be the charge plus 4. An atom's spin or share is that in its Voronoi cell.", "charges_tried": ["+1", "0", "−1", "−2"], "site": "5 of 6", "place_angstrom": [1.41, 4.88, 6.36], "bonds_of_the_Si_that_was_there_in_r2scan": "O at 1.62, O at 1.63, O at 1.66, O at 1.67 Å", "the_host_cells_atoms_by_number_of_bonds_in_r2scan": {"O": {"2": 34, "3": 36, "4": 2}, "Si": {"4": 16, "5": 2}, "Zr": {"5": 5, "6": 8, "7": 3, "8": 2}}, "structure_before_relaxing_made_from_the_r2scan_host": {"lattice_angstrom": [[11.803, -0.205, 0.02], [-0.202, 11.29, 0.054], [0.018, 0.055, 11.088]], "positions_angstrom": {"O1": [4.84, 5.66, 4.87], "O2": [3.04, 10.7, 7.77], "O3": [6.92, 8.67, 2.44], "O4": [7.75, 3.06, 1.81], "O5": [8.9, 2.7, 4.24], "O6": [6.62, 10.91, 5.34], "O7": [11.42, 4.5, 10.16], "O8": [1.6, 6.0, 0.35], "O9": [10.36, 0.57, 4.8], "O10": [9.71, 6.46, 0.41], "O11": [6.8, 9.79, 11.01], "O12": [1.65, 3.48, 7.23], "O13": [2.8, 0.0, 2.19], "O14": [5.56, 0.78, 7.35], "O15": [2.53, 6.04, 6.78], "O16": [4.6, 2.65, 2.06], "O17": [0.1, 8.46, 0.09], "O18": [9.66, 9.51, 0.78], "O19": [3.45, 1.85, 8.62], "O20": [-0.08, 5.3, 6.83], "O21": [6.94, 4.26, 6.98], "O22": [9.38, 7.53, 2.69], "O23": [0.31, 4.27, 1.89], "O24": [11.56, 6.36, 2.24], "O25": [3.39, 4.48, 8.83], "O26": [10.3, 9.24, 7.21], "O27": [2.0, 6.81, 2.85], "O28": [7.68, 6.57, 7.93], "O29": [9.44, 4.84, 2.73], "O30": [5.14, 10.77, 2.9], "O31": [6.4, 9.01, 8.49], "O32": [1.45, 2.07, 1.13], "O33": [4.17, 3.37, 6.58], "O34": [1.29, 8.64, 7.42], "O35": [7.67, 7.07, 4.68], "O36": [1.55, 6.72, 8.95], "O37": [10.91, 10.2, 9.64], "O38": [3.96, 11.21, 5.28], "O39": [0.97, 7.35, 5.25], "O40": [2.26, 9.11, 3.93], "O41": [5.67, 1.91, 4.82], "O42": [4.54, 7.78, 3.48], "O43": [0.74, 11.01, 5.52], "O44": [7.66, 1.37, 10.82], "O45": [4.85, 11.05, 9.63], "O46": [0.52, 0.98, 3.12], "O47": [11.47, 2.11, 9.38], "O48": [3.8, 9.2, 0.56], "O49": [2.64, 4.49, 2.29], "O50": [7.05, 4.51, 3.92], "O51": [8.62, 11.03, 8.54], "O52": [10.36, 7.45, 4.99], "O53": [7.32, 6.33, 1.58], "O54": [0.27, 10.95, 0.82], "O55": [6.78, 4.69, 9.61], "O56": [3.39, 8.17, 6.28], "O57": [9.96, 2.01, 0.9], "O58": [9.12, 4.36, 8.5], "O59": [11.32, 9.68, 3.53], "O60": [10.05, 2.44, 6.69], "O61": [8.86, 8.61, 9.33], "O62": [8.16, 0.5, 2.21], "O63": [6.96, 7.34, 10.33], "O64": [5.2, 5.21, 2.16], "O65": [3.73, 7.69, 8.8], "O66": [4.67, 6.9, 11.0], "O67": [8.72, 9.48, 4.32], "O68": [11.48, 2.94, 4.62], "O69": [10.67, 6.86, 8.58], "O70": [4.23, 4.42, 11.19], "O71": [2.75, 2.14, 4.15], "O72": [1.81, 4.79, 4.79], "Si73": [9.73, 9.84, 8.59], "Si74": [7.65, 4.94, 8.26], "Si75": [3.2, 3.25, 7.83], "Si76": [4.25, 0.46, 8.34], "Si77": [2.5, 7.51, 7.68], "Si78": [9.95, 6.15, 1.97], "Si79": [5.6, 0.52, 5.74], "Si80": [1.34, 0.57, 1.73], "Si81": [8.29, 3.77, 3.19], "Si82": [4.1, 4.13, 1.69], "Si83": [11.12, 9.65, 0.08], "Si84": [11.67, -0.24, 4.31], "Si85": [10.16, 2.16, 5.12], "Si86": [7.5, 7.87, 8.85], "Si87": [8.97, 7.92, 4.28], "Si88": [8.39, 1.69, 1.14], "Si89": [1.3, 5.62, 1.9], "Zr90": [2.38, 10.02, 6.02], "Zr91": [6.99, 11.2, 9.65], "Zr92": [3.08, 6.81, 4.72], "Zr93": [0.36, 8.09, 3.58], "Zr94": [11.3, 7.53, 6.87], "Zr95": [6.24, 6.6, 3.38], "Zr96": [5.0, 8.76, 10.14], "Zr97": [8.11, 8.26, 0.83], "Zr98": [10.86, 3.55, 8.13], "Zr99": [7.22, 10.44, 3.47], "Zr100": [1.23, 3.14, 3.44], "Zr101": [3.76, 9.4, 2.48], "Zr102": [5.73, 3.96, 5.52], "Zr103": [11.62, 2.78, 11.2], "Zr104": [4.21, 1.22, 3.32], "Zr105": [3.13, 5.95, 10.06], "Zr106": [11.59, 6.54, 10.23], "Zr107": [6.14, 5.48, 0.19], "Ge108": [1.41, 4.88, 6.36]}}, "gap_in_hse06_ev": 5.63, "gap_in_r2scan_ev": 4.43, "levels": [{"charges": "+1/0", "above_valence_edge_in_hse06_ev": 0.43, "below_conduction_edge_in_hse06_ev": 5.2, "above_valence_edge_in_r2scan_ev": 0.18, "notes_on_hse06": ["Here the spin changes on the atoms beside the Ge, and hardly on the Ge itself."]}, {"charges": "0/−1", "above_valence_edge_in_hse06_ev": 5.43, "below_conduction_edge_in_hse06_ev": 0.2, "above_valence_edge_in_r2scan_ev": 4.41}, {"charges": "−1/−2", "above_valence_edge_in_hse06_ev": 3.6, "below_conduction_edge_in_hse06_ev": 2.03, "above_valence_edge_in_r2scan_ev": 2.72}, {"charges": "0/−2", "above_valence_edge_in_hse06_ev": 4.52, "below_conduction_edge_in_hse06_ev": 1.11, "above_valence_edge_in_r2scan_ev": 3.57}], "vertical_levels": [{"from_charge": "+1", "to_charge": "0", "above_valence_edge_in_hse06_ev": 2.05, "below_conduction_edge_in_hse06_ev": 3.58}, {"from_charge": "−1", "to_charge": "0", "above_valence_edge_in_hse06_ev": 2.3, "below_conduction_edge_in_hse06_ev": 3.33}, {"from_charge": "−1", "to_charge": "−2", "above_valence_edge_in_hse06_ev": 5.67, "below_conduction_edge_in_hse06_ev": -0.04, "notes_on_hse06": ["Here it lies within the conduction band."]}, {"from_charge": "−2", "to_charge": "−1", "above_valence_edge_in_hse06_ev": 1.92, "below_conduction_edge_in_hse06_ev": 3.71}], "u_by_charge_in_hse06_ev": {"−1": -1.83}, "gained_by_the_glass_itself_in_hse06_ev": 0.02, "states_in_hse06": [{"charge": "+1", "unpaired_electrons": 1, "carriers": "on or beside the defect", "lowest_of_the_charges_tried_at_fermi_levels": "below 0.43 eV", "formation_energy_in_r2scan_ev": 3.3, "correction_included_in_hse06_ev": 0.22, "bonds_of_the_added_Ge": "O at 1.73, O at 1.74, O at 1.78, O at 1.81 Å", "atoms_with_most_spin": [{"atom": "O39", "spin": 0.52, "from_the_added_atom_angstrom": 2.7, "bonds": "Zr at 2.03, Zr at 2.22, Zr at 2.39 Å"}, {"atom": "O34", "spin": 0.45, "from_the_added_atom_angstrom": 3.9, "bonds": "Si at 1.73, Zr at 2.12, Zr at 2.32 Å"}], "other_minima": [{"uncorrected_energy_over_this_in_hse06_ev": -0.39, "unpaired_electrons": 1, "carriers": "some trapped elsewhere in the film"}], "unpaired_electrons_tried_in_either_method": [1], "starts": {"HSE06": 3, "r²SCAN": 10}, "largest_force_ev_per_angstrom": 0.031, "relaxed_positions_of_atoms_that_moved_over_0.15_angstrom": {"O10": [9.83, 6.34, 0.46], "O11": [6.73, 9.67, 10.96], "O12": [1.57, 3.34, 7.27], "O14": [5.49, 0.87, 7.24], "O20": [-0.24, 5.3, 6.87], "O25": [3.22, 4.48, 8.87], "O28": [7.72, 6.41, 7.94], "O31": [6.25, 8.63, 8.55], "O34": [1.19, 8.56, 7.2], "O39": [0.95, 7.36, 5.43], "O58": [9.08, 4.18, 8.57], "O63": [7.34, 7.09, 10.4], "O65": [3.55, 7.81, 8.79], "O66": [4.85, 6.94, 10.7], "O72": [1.82, 4.85, 4.64], "Si74": [7.63, 4.8, 8.3], "Si86": [7.51, 7.69, 8.89], "Zr91": [7.07, 11.21, 9.8], "Zr94": [11.11, 7.43, 6.9], "Zr96": [4.82, 8.9, 10.0]}}, {"charge": "0", "unpaired_electrons": 0, "lowest_of_the_charges_tried_at_fermi_levels": "above 0.43 eV and below 4.52 eV", "formation_energy_in_r2scan_ev": 3.49, "bonds_of_the_added_Ge": "O at 1.73, O at 1.74, O at 1.79, O at 1.80 Å", "other_minima": [{"uncorrected_energy_over_this_in_hse06_ev": 0.9, "unpaired_electrons": 0}], "unpaired_electrons_tried_in_either_method": [0], "starts": {"HSE06": 3, "r²SCAN": 9}, "largest_force_ev_per_angstrom": 0.042, "relaxed_positions_of_atoms_that_moved_over_0.15_angstrom": {"O11": [6.74, 9.65, 10.99], "O14": [5.52, 0.89, 7.25], "O20": [-0.24, 5.31, 6.87], "O31": [6.27, 8.69, 8.57], "O45": [4.97, 11.13, 9.58], "O58": [9.07, 4.22, 8.53], "O61": [8.8, 8.64, 9.17], "O63": [7.35, 7.1, 10.4], "O65": [3.58, 7.79, 8.8], "O66": [4.85, 6.96, 10.72], "O72": [1.85, 4.79, 4.64], "Si86": [7.51, 7.72, 8.89], "Zr91": [7.09, 11.16, 9.8], "Zr96": [4.8, 8.92, 10.01]}}, {"charge": "−1", "unpaired_electrons": 1, "carriers": "on or beside the defect", "formation_energy_in_r2scan_ev": 7.9, "correction_included_in_hse06_ev": 0.04, "bonds_of_the_added_Ge": "O at 1.76, O at 1.86, O at 1.90, O at 2.15 Å", "atoms_with_most_spin": [{"atom": "Ge108", "spin": 0.5}, {"atom": "O72", "spin": 0.13, "from_the_added_atom_angstrom": 1.9, "bonds": "Ge at 1.90, Zr at 2.05, Zr at 2.27 Å"}, {"atom": "O20", "spin": 0.12, "from_the_added_atom_angstrom": 1.8, "bonds": "Ge at 1.76, Zr at 1.97 Å"}], "other_minima": [{"uncorrected_energy_over_this_in_hse06_ev": -0.45, "unpaired_electrons": 1, "carriers": "some trapped elsewhere in the film"}], "unpaired_electrons_tried_in_either_method": [1], "starts": {"HSE06": 2, "r²SCAN": 15}, "largest_force_ev_per_angstrom": 0.018, "relaxed_positions_of_atoms_that_moved_over_0.15_angstrom": {"O2": [2.96, 11.34, 7.77], "O6": [6.72, 11.08, 5.25], "O12": [2.54, 4.22, 8.72], "O14": [5.71, 0.82, 7.34], "O15": [2.76, 6.21, 6.83], "O17": [0.07, 8.37, -0.03], "O19": [4.31, 2.23, 9.01], "O20": [0.22, 4.86, 7.14], "O25": [4.84, 5.06, 8.98], "O26": [10.33, 9.47, 7.22], "O32": [1.45, 1.92, 0.82], "O33": [4.24, 3.63, 6.8], "O34": [1.34, 8.86, 7.44], "O41": [5.61, 2.04, 4.87], "O43": [0.82, 11.13, 5.46], "O53": [7.21, 6.33, 1.41], "O54": [0.33, 10.74, 0.92], "O55": [7.28, 4.7, 9.76], "O56": [3.38, 8.4, 6.26], "O58": [9.25, 4.59, 8.15], "O60": [9.99, 2.29, 6.71], "O63": [6.84, 7.39, 10.23], "O64": [5.25, 5.11, 2.0], "O65": [3.7, 7.91, 8.81], "O69": [10.75, 6.94, 8.41], "O70": [4.06, 4.36, 11.13], "O72": [2.01, 4.89, 4.83], "Si75": [4.08, 3.73, 8.41], "Si76": [4.43, 0.72, 8.42], "Si77": [2.53, 7.68, 7.65], "Zr90": [2.43, 10.27, 6.16], "Zr94": [11.31, 7.81, 6.83], "Zr95": [6.21, 6.56, 3.23], "Zr100": [1.32, 3.35, 3.67], "Zr105": [3.1, 5.93, 9.9], "Zr107": [6.01, 5.44, -0.05], "Ge108": [1.89, 4.57, 6.7]}}, {"charge": "−2", "unpaired_electrons": 0, "carriers": "on or beside the defect", "lowest_of_the_charges_tried_at_fermi_levels": "above 4.52 eV", "formation_energy_in_r2scan_ev": 10.62, "correction_included_in_hse06_ev": 0.37, "bonds_of_the_added_Ge": "O at 1.88, O at 1.90, O at 1.94 Å", "other_minima": [{"uncorrected_energy_over_this_in_hse06_ev": 0.08, "unpaired_electrons": 0}], "unpaired_electrons_tried_in_either_method": [0, 2], "starts": {"HSE06": 3, "r²SCAN": 32}, "largest_force_ev_per_angstrom": 0.01, "relaxed_positions_of_atoms_that_moved_over_0.15_angstrom": {"O2": [2.98, 11.22, 7.77], "O6": [6.69, 11.05, 5.22], "O12": [2.5, 4.13, 8.99], "O15": [2.64, 6.15, 6.81], "O19": [4.26, 2.15, 8.99], "O20": [-0.13, 5.53, 6.91], "O25": [4.79, 5.01, 8.95], "O32": [1.45, 2.01, 0.89], "O33": [4.15, 3.59, 6.83], "O41": [5.57, 2.01, 4.89], "O43": [0.82, 11.13, 5.46], "O53": [7.21, 6.31, 1.44], "O55": [7.25, 4.65, 9.79], "O56": [3.39, 8.33, 6.26], "O58": [9.23, 4.52, 8.2], "O63": [6.8, 7.33, 10.25], "O65": [3.7, 7.85, 8.79], "O69": [10.72, 7.04, 8.68], "O72": [1.88, 4.92, 4.72], "Si75": [3.96, 3.68, 8.44], "Si76": [4.43, 0.65, 8.41], "Zr90": [2.4, 10.18, 6.15], "Zr100": [1.28, 3.31, 3.56], "Zr105": [3.08, 5.86, 9.9], "Zr107": [5.99, 5.41, -0.01], "Ge108": [1.49, 4.62, 6.53]}}]}